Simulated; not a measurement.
{"material": "amorphous As₂Se₃", "defect": "electrons trapped by the film itself, singly and as a closed-shell pair", "method": "These results are calculated by density functional theory, in the hybrid HSE06 unless a key names another functional. The film is modelled by 6 periodic cells, with no surface, which were chosen from 10 for a low energy and a wide gap. First a learned NEP potential quenched them from the melt at about 0.5 K/ps under 0.3 GPa, and the learned PET-MAD-S 1.6 annealed those. r²SCAN then aged each by keeping whichever of over 100 local disturbances lowered it, and r²SCAN+rVV10 relaxed it to zero stress. Plain r²SCAN then relaxed its atoms once more. Each site is one cell, with the deepest trap that was found in it at each charge. A pair can lie elsewhere than a single carrier, or switch several bonds, so U needn't be one trap's. A plane-wave PAW code relaxed each charge at fixed volume and spin, first in r²SCAN (500 eV) from distorted starts and from the neighbouring charges' structures, and then in HSE06 (450 eV) from the best of those, at Γ. Spin–orbit coupling and zero-point motion are left out. Charged cells have Kumagai and Oba's correction, and vertical levels that of Gake et al., both in our own code, with the film's dielectric constants from perturbation theory in r²SCAN, at Γ in one to three of its cells.", "known_error": "The cell's size and the search weren't tested for this film. In oxides and nitrides each moved a site's level in HSE06 by about 0.2 eV, which is as large as many of these depths. A pair of carriers is seldom located here, and counts as trapped even where it isn't located.", "check_against_measurements": "Only one quantity was checked in a chalcogenide glass. In As₂Se₃, HSE06's U of a trapped electron or hole averaged −0.39 eV, with a standard deviation of 0.31 over 12 values, against −0.72 for native defects from photoconductivity. That has the right sign, but misses our bar of 0.3 eV, and the measured defects needn't be these.", "definitions": "A level is the Fermi level at which two relaxed charges are equal in energy, whatever barrier lies between them. A vertical level keeps the atoms of its first charge, and has no attraction between electron and hole. Each method's edges are its own highest filled and lowest empty levels of the same cell with nothing added. They can be tail states, and they and the film's own traps can lie on the miscoordinated atoms that a fast quench leaves. U is the level at which a charge gains an electron less that at which it loses one. A carrier counts as spread if under about half of it lies in a sphere of 15 atoms' volume. So small a cell can't hold a shallow, hydrogen-like state. A state with no unpaired electron is spin-restricted. Each method has its own state of each charge, which is the lowest that it found, except that one with a spread carrier has to be 0.7 eV lower to count. Charges that weren't tried can be lower, as the film itself can trap further carriers. A bond is any contact within 0.45 Å of the covalent radii's sum that no third atom bridges at over 80°.", "charges_tried": ["0", "−1", "−2"], "sites": 6, "levels": [{"charges": "0/−1", "above_valence_edge_in_hse06_ev": {"mean": 1.41, "standard_deviation": 0.21, "sites": 6}, "below_conduction_edge_in_hse06_ev": {"mean": 0.5, "standard_deviation": 0.17, "sites": 6}, "above_valence_edge_by_site_in_hse06_ev": [1.64, 1.46, 1.21, 1.08, 1.55, 1.5], "above_valence_edge_in_r2scan_ev": {"mean": 1.03, "standard_deviation": 0.19, "sites": 6}}, {"charges": "−1/−2", "above_valence_edge_in_hse06_ev": {"mean": 0.98, "standard_deviation": 0.15, "sites": 6}, "below_conduction_edge_in_hse06_ev": {"mean": 0.92, "standard_deviation": 0.18, "sites": 6}, "above_valence_edge_by_site_in_hse06_ev": [1.13, 1.03, 1.14, 0.98, 0.79, 0.81], "above_valence_edge_in_r2scan_ev": {"mean": 0.7, "standard_deviation": 0.15, "sites": 6}}, {"charges": "0/−2", "above_valence_edge_in_hse06_ev": {"mean": 1.19, "standard_deviation": 0.12, "sites": 6}, "below_conduction_edge_in_hse06_ev": {"mean": 0.71, "standard_deviation": 0.1, "sites": 6}, "above_valence_edge_by_site_in_hse06_ev": [1.38, 1.24, 1.17, 1.03, 1.17, 1.16], "above_valence_edge_in_r2scan_ev": {"mean": 0.86, "standard_deviation": 0.12, "sites": 6}}], "vertical_levels": [{"from_charge": "−1", "to_charge": "0", "above_valence_edge_in_hse06_ev": {"mean": 0.49, "standard_deviation": 0.12, "sites": 3}, "below_conduction_edge_in_hse06_ev": {"mean": 1.35, "standard_deviation": 0.22, "sites": 3}, "above_valence_edge_by_site_in_hse06_ev": [null, null, 0.44, null, 0.4, 0.62], "notes_on_hse06": ["At 3 of the 6 sites there is no value, as a carrier lay away from the defect, the orbital nearest the gap wasn't the defect's, the changed state wasn't found on it, or a calculation failed. The mean leaves such sites out."]}, {"from_charge": "−1", "to_charge": "−2", "above_valence_edge_in_hse06_ev": {"mean": 1.61, "standard_deviation": 0.19, "sites": 6}, "below_conduction_edge_in_hse06_ev": {"mean": 0.29, "standard_deviation": 0.26, "sites": 6}, "above_valence_edge_by_site_in_hse06_ev": [1.63, 1.72, 1.85, 1.39, 1.38, 1.69], "notes_on_hse06": ["At 1 of the 6 sites it lies within the conduction band."]}, {"from_charge": "−2", "to_charge": "−1", "above_valence_edge_in_hse06_ev": {"mean": 0.58, "standard_deviation": 0.02, "sites": 2}, "below_conduction_edge_in_hse06_ev": {"mean": 1.33, "standard_deviation": 0.18, "sites": 2}, "above_valence_edge_by_site_in_hse06_ev": [0.59, null, 0.56, null, null, null], "notes_on_hse06": ["At 4 of the 6 sites there is no value, as a carrier lay away from the defect, the orbital nearest the gap wasn't the defect's, the changed state wasn't found on it, or a calculation failed. The mean leaves such sites out."]}], "u_by_charge_in_hse06_ev": {"−1": {"mean": -0.43, "standard_deviation": 0.29, "sites": 6}}, "states_in_hse06": [{"charge": "0", "sites_where_it_is_the_lowest_of_the_charges_tried_somewhere_in_the_gap": 6, "sites_by_unpaired_electrons": {"0": 6}}, {"charge": "−1", "sites_by_where_its_carriers_lie": {"bound": 6}, "sites_where_it_is_the_lowest_of_the_charges_tried_somewhere_in_the_gap": 0, "sites_by_unpaired_electrons": {"1": 6}, "sites_by_element_with_most_spin": {"As": 6}, "sites_with_a_new_bond_between_anions": {"Se–Se": 1}}, {"charge": "−2", "sites_by_where_its_carriers_lie": {"paired, and not located": 6}, "sites_where_it_is_the_lowest_of_the_charges_tried_somewhere_in_the_gap": 6, "sites_by_unpaired_electrons": {"0": 6}, "sites_with_a_new_bond_between_anions": {"Se–Se": 1}}], "film": {"cells": 6, "atoms_in_a_cell": {"As": 42, "Se": 63}, "atoms_of_all_its_cells_by_number_of_bonds_in_r2scan": {"As": {"3": 250, "4": 2}, "Se": {"1": 1, "2": 374, "3": 3}}, "density_in_r2scan_rvv10_g_per_cm3": 4.42, "static_dielectric_constant_in_r2scan": 13.05, "electronic_dielectric_constant_in_r2scan": 8.25, "gap_in_hse06_ev": 1.9, "gap_in_r2scan_ev": 1.39}, "run_times": ["a batch of r²SCAN relaxations, 104 runs (105 atoms): 48 to 2,703 s each on 16 vCPUs (AMD EPYC, Intel Xeon).", "a batch of HSE06 relaxations, 28 runs (105 atoms): 186 to 4,809 s each on 16 vCPUs (AMD EPYC, Intel Xeon).", "a batch of HSE06 single points, 6 runs (105 atoms): 134 to 663 s each on 16 vCPUs (AMD EPYC)."]}